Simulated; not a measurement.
{"formula": "CeRu4P12", "space_group": "Im-3", "property": "the gap and the moments in a hybrid functional", "method": {"name": "a hybrid functional, starting from the crystal as relaxed in r²SCAN", "program": "dft", "settings": {"hybrid": "PBE0"}, "run_in": "PBE0", "as_run": ["The DFT code calculated the crystal as relaxed in r²SCAN, with no atom moved and in its magnetic order, in PBE0, which has 25% exact exchange at every range, with the rest of exchange and correlation from PBE."], "in_general": "Bands and any moments are made self-consistent in the hybrid from the ground state's magnetic order, with atoms held and without spin–orbit coupling. The less a crystal screens, the more exact exchange it needs. In our tests against 125 nonmagnetic solids' measured gaps, HSE06 was mostly nearer where PBE0 gave under 5 eV, which averaged 0.5 too wide. PBE0 was nearer above. Beyond 6.5 eV both fell short. The DFT code gives the levels and the moments, and our own scripts find the band edges among them."}, "notes": ["The DFT code calculated the crystal as relaxed in r²SCAN, with no atom moved and in its magnetic order, in PBE0, which has 25% exact exchange at every range, with the rest of exchange and correlation from PBE."], "values": {"band_gap_by_PBE0_in_eV": 0.78}, "structure": {"cell": {"a": 8.065}, "sites": [["Ce", "2a", 0, 0, 0], ["Ru", "8c", 0.25, 0.25, 0.25], ["P", "24g", 0, 0.1436, 0.3567]], "relaxed_in": "r²SCAN", "starting_structure": "a calculated one from the Materials Project"}, "notes_on_the_results": {"notes": ["Band gap (PBE0): 0.78 eV, indirect. The least direct gap is 0.85 eV. That is in the zone of the magnetic cell, which is twice as large as the crystal's primitive cell and folds its bands. r²SCAN's own gap is 0.41 eV, and its least direct gap is 0.51 eV.", "Moments in PBE0: Ce 0.92 (0.69 before) μB, with a net moment of 0.00 μB per formula unit."]}, "run_times": {"this_calculation": ["PBE0 single point (34 atoms, 3×3×3 k-mesh, spin-polarised): 14 min on 16 vCPUs (Intel Xeon).", "PBE0 single point (34 atoms, 3×3×3 k-mesh, spin-polarised): 1.9 min on 32 vCPUs (AMD EPYC).", "PBE0 single point with band energies, 2 runs (34 atoms, 3×3×3 k-mesh, bands at 4 k-points, spin-polarised): 3.8 to 7.9 min each on 32 vCPUs.", "PBEsol+U single point, 2 runs (34 atoms, 2×2×2 k-mesh, spin-polarised): 33 to 52 s each on 4 vCPUs (AMD EPYC).", "PBEsol+U search for the lowest filling of the orbitals (34 atoms, 2×2×2 k-mesh, spin-polarised, light settings): 61 s on 4 vCPUs (AMD EPYC).", "Together these used 11 vCPU-hours."]}}